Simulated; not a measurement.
{"formula": "SrGa2O4", "space_group": "P2_1/c", "property": "the electronic and static permittivities, Born charges and optical vibrations at Γ", "method": {"name": "the dielectric response, starting from the crystal as relaxed in revPBE", "program": "our DFT code", "run_in": "revPBE", "as_run": ["Our DFT code calculated the response to a field and the vibrations at Γ by perturbation theory in revPBE, for the relaxed crystal."], "by_quantity": ["birefringence: revPBE, of the electrons alone, at long wavelengths; in size", "refractive index: revPBE, of the electrons alone, at long wavelengths"], "in_general": "Perturbation theory gives the electronic permittivity and, except in most magnets, the Born charges. Where it can't take the ground state's functional, another stands in. Harmonic vibrations give the ions' part. Against measurements, r²SCAN's electronic permittivity was typically 5% off (HSE06's 2%), at worst 31% high or 66% low, and the top frequency 3%. Across 120 crystals, r²SCAN's static permittivity was typically 4% off below 20, and 21% above. Our DFT code gives the electrons' response and force constants. A repeat uses VASP. Our own scripts take slopes where runs give only forces or Berry phases, impose symmetry and sum rules, find the modes, and apply Gonze and Lee's formulas."}, "notes": ["Our DFT code calculated the response to a field and the vibrations at Γ by perturbation theory in revPBE, for the relaxed crystal."], "values": {"electronic_permittivity": 3.36, "static_permittivity": 11.8, "refractive_index": 1.834, "birefringence": 0.046, "lowest_optical_vibration_at_Γ_in_cm⁻¹": 47, "highest_vibration_at_Γ_without_the_longitudinal_shift_in_cm⁻¹": 710, "highest_vibration_at_Γ_with_the_longitudinal_shift_in_cm⁻¹": 722}, "structure": {"cell": {"a": 8.582, "b": 9.199, "c": 10.91, "beta": 94.12}, "sites": [["Sr", "4e", -0.0009, 0.2157, 0.3701], ["Sr", "4e", 0.4669, 0.7422, 0.1469], ["Ga", "4e", 0.1789, 0.0598, 0.1389], ["Ga", "4e", 0.219, 0.5631, 0.3692], ["Ga", "4e", 0.2954, 0.106, 0.6189], ["Ga", "4e", 0.3055, 0.5952, 0.8884], ["O", "4e", 0.0186, 0.0091, 0.822], ["O", "4e", 0.1542, 0.246, 0.0728], ["O", "4e", 0.2196, 0.5667, 0.0407], ["O", "4e", 0.2298, 0.7472, 0.2922], ["O", "4e", 0.2613, 0.5817, 0.5388], ["O", "4e", 0.2849, 0.0777, 0.2968], ["O", "4e", 0.3458, 0.0633, 0.7859], ["O", "4e", 0.4901, 0.1606, 0.5665]], "relaxed_in": "revPBE", "starting_structure": "a calculated one from the Materials Project"}, "notes_on_the_results": {"notes": ["Electronic permittivity ε∞, with the ions held: 3.38 along b, and from 3.27 to 3.44 in the plane of a and c, with a mean of 3.36. Well below the gap and above the vibrations, the mean gives a refractive index of 1.834, and the birefringence is 0.046.", "Born charges in e, as means over directions, with their range over an element's sites: Sr +2.52 to +2.53, Ga +2.65 to +2.70, O −2.00 to −1.95.", "Static permittivity, with the ions free and the cell held: 11.9 along b, and from 9.74 to 13.8 in the plane of a and c, with a mean of 11.8. Of the 8.47 that the ions add to the mean, 1.53 comes from the vibration at 70 cm⁻¹ (kinetic energy 56% Sr, 26% O and 19% Ga), 0.84 from that at 121 cm⁻¹ (48% Sr, 29% Ga and 22% O) and 0.71 from that at 143 cm⁻¹ (39% Sr, 34% O and 27% Ga). The polar vibrations' mean frequency, weighted by what each adds and taken over inverse squares, is 115 cm⁻¹.", "Optical vibrations at Γ, without the longitudinal shift, run from 47 to 710 cm⁻¹, and number 165. The lowest one's kinetic energy is 50% Sr, 26% Ga and 25% O, and the highest one's 94% O. With the field that a long polar wave brings, the highest frequency in any direction is 722 cm⁻¹."]}, "run_times": {"this_calculation": ["Our DFT code, revPBE DFPT Γ-point phonons, permittivity and Born charges with their ground state (56 atoms, 12 k-points, 12-point k-mesh for the density and further k-points of its own for the field's response): 3.5 min on 16 vCPUs (AMD EPYC)."]}}